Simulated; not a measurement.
{"formula": "Fe2Ga3", "space_group": "P-3m1", "property": "plasma frequency and Fermi velocity", "method": {"name": "r²SCAN", "program": "The DFT code and BoltzTraP2 26.3.1", "known_error": "In our tests on 28 metals, its plasma frequencies missed the measured ones by 13% in the median and were mostly too high, most of all in the magnets Fe and FeSn, at 1.7 and 2.6 times the measured."}, "notes": ["BoltzTraP2 interpolated the bands from 449 irreducible k-points. The sums over the Fermi surface are at 300 K, without spin–orbit coupling. The plasma frequency is Drude's, unscreened. All electrons are taken to have one mean free path λ, which isn't calculated. Correlations that make electrons heavier are left out.", "These are the figures of the magnetic order that is given, and can change much with that order.", "The remaining notes are on the crystal's structure and ground state.", "r²SCAN puts the magnetic metals Cr, Fe and Co too low in energy beside many of their compounds, so one that has been made can seem unstable, most of all where that element is among its competing phases.", "r²SCAN can give a metal moments that are too large, or that the real one lacks, and can choose the wrong order."], "caution": "The crystal's structure or ground state is in some doubt; see the notes after the results.", "structure": {"cell": {"a": 4.147, "c": 4.938}, "sites": [["Fe", "2d", "1/3", "2/3", 0.1043], ["Ga", "1a", 0, 0, 0], ["Ga", "2d", "1/3", "2/3", 0.6142]], "relaxed_in": "r²SCAN", "starting_structure": "a calculated one from the Alexandria database"}, "values": {"plasma_frequency_eV": 3.82, "rms_fermi_velocity_1e5_m_per_s": 5.28, "resistivity_times_mean_free_path_1e-16_ohm_m2": 18.2, "lowest_plasma_frequency_eV": 3.45, "highest_plasma_frequency_eV": 3.99, "resistivity_times_mean_free_path_along_best_axis_1e-16_ohm_m2": 16.3, "resistivity_times_mean_free_path_along_worst_axis_1e-16_ohm_m2": 23.7}, "ground_state": {"method": "r²SCAN", "program": "dft", "energy_above_hull_meV_per_atom": 9, "magnetic_order": "antiferromagnetic", "kind_of_order_is_decided_in_this_method": false}, "notes_on_the_results": {"notes": ["The plasma frequency is 3.99 eV in the ab plane and 3.45 along c, with a root mean square of 3.82. On their own k-mesh, these sums have 0.29 states per eV and atom at the Fermi level.", "The resistivity times λ is 16.3 × 10⁻¹⁶ Ω m² in the ab plane and 23.7 along c, with a harmonic mean of 18.2.", "The remaining notes are on the crystal's structure and ground state.", "The magnetic order is undecided, since the lowest states are too close to rank with confidence."]}, "run_times": {"this_property": ["r²SCAN single point with band energies, 5 runs (10 atoms, 576 k-points, spin-polarised): from 11 s (bands at 68 k-points) to 29 s (bands at 320 k-points) on 16 vCPUs (AMD EPYC), summing to 1.8 min.", "BoltzTraP2, band interpolation and Boltzmann transport, 3 runs (10 atoms): from 6 s (14 bands, 68 irreducible k-points) to 14 s (16 bands, 449 irreducible k-points) on 4 vCPUs (AMD EPYC), summing to 27 s.", "Together these used 30 vCPU-minutes."]}}